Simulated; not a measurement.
{"step": "CH3N(CH3)CH2CHN(CH3)CH3* → CH3N(CH3)CH2CH* + N(CH3)2*", "face": "CoSi₂(110)", "about": "Part of a network of reactions for the thermal atomic layer deposition of CoSi2 on itself. The slab was cut from the crystal at rev-vdW-DF2's lattice (a = 5.349 Å), and is 7.6 Å thick, with its lowest 60% of atoms held and Co and Si outermost. In rev-vdW-DF2 its surface energy is 16% above that of the lowest face that was tried, (111), at chemical potentials midway between those of the film's equilibria with its two neighbouring solids. In rev-vdW-DF2's tests of this slab with Cl, CO and an adatom, a finer k-mesh than the energies' moved an energy of adsorption by up to 0.03 eV (1.8%), a wider cell (where the site was the same) by 0.02 eV (1.3%), and more held layers by 0.03 eV (1.8%), where the percentages are of those energies' mean size.", "method": "Plane-wave PAW DFT in our DFT code. rev-vdW-DF2 made the structures and vibrations, from starts that learned potentials proposed, and r²SCAN+rVV10, optB88-vdW and RPBE are single points on those structures. optB88-vdW is close kin to rev-vdW-DF2, so their agreement shows little, and RPBE has no dispersion, so it binds large fragments too weakly. A star marks what is adsorbed. Each fragment is alone in its cell on a clean face, where a film that grows is crowded and rough. Energies are electronic, with no zero-point energy unless they say so. The slab is Co30Si60, with its lowest 54 atoms held, in a cell of 1.21 nm² by 25 Å, with a dipole correction. Its k-mesh is 2×2 shifted for structures and 3×3 shifted for energies, which are extrapolated from a Gaussian smearing of 0.2 eV. Each energy had a search for lower electronic states. rev-vdW-DF2's also tested for a magnet, and the other methods have spin only where it found one. Wavenumbers are with the slab held still, so by the reduced mass the stretch of a bond to one of its atoms is too low, by up to about half where that atom is much the lighter. Reactants and products are each at their lowest found, and apart, from runs that aren't among those timed here. Atoms count as bonded within 1.22 times the sum of their covalent radii plus 0.1 Å, and hollows of different stacking aren't told apart.", "search": "The learned potential PET-MAD began 18 scans and 40 guesses with the bonds half made, and refined the lowest, which it also tried at 24 other places. Another learned potential climbed from 32 copies of the lowest tops. DFT tried 2 of the lowest paths, and a lower one may exist. Moves between sites and conformers are taken to be faster than the step. One calculator jumped between all these structures, which is the likely cause of any warning on its trajectory's energy.", "known_errors": ["Against 15 barriers of small molecules on Ru, Rh, Ir and NiAl, derived from measurements (three are those of functionals that match molecular beams, one of them RPBE), the mean absolute error was 0.41 eV (46% of the mean size) in rev-vdW-DF2, 0.50 (55%) in r²SCAN+rVV10, 0.35 (39%) in optB88-vdW and 0.16 (18%) in RPBE. On average rev-vdW-DF2 put the 7 from the gas 0.56 eV (77%) too low, the 5 splittings on the surface 0.29 eV (31%) too low and the 3 recombinations 0.28 eV (22%) too high. In rev-vdW-DF2, 29 differences between them of over 0.2 eV (0.87 on average) were 58% off, and 86% had the right sign. So rev-vdW-DF2 missed our pass mark (0.2 eV and 25%, with differences under 50% off and 85% right in sign). RPBE met it. Trends between faces are barely tested. No measured case had a halogen, a precursor or a large ligand, or was on Mo or a silicide.", "A random 162 steps were searched again on PET-MAD alone, about three times as hard and from another seed. In rev-vdW-DF2 its top was over 0.1 eV lower (about 14% of a typical barrier) in 24, and that much higher in 11. Only 10 of the lower ones were converged saddles that lead to the products, and those were at most 0.5 eV lower.", "As a test of the program alone, VASP made r²SCAN+rVV10 single points on the same structures for 1099 steps of smaller fragments without spin. Its barriers differed from our DFT code's by a mean 0.004 eV (0.6% of their mean size), and by at most 0.03."], "outcome": "The top is a saddle that was converged on DFT's forces, with a negative curvature along its mode. DFT relaxations from its two sides gave the structures before and after it. Those could stop at 0.05 eV/Å, so either may be a shelf and no true minimum.", "top_above_the_reactants_eV": {"rev-vdW-DF2": 0.93, "r²SCAN+rVV10": 0.99, "optB88-vdW": 0.88, "RPBE": 0.88, "range": "0.11 eV, 12% of their mean size (0.11 eV without RPBE)"}, "reaction_energy_eV": {"rev-vdW-DF2": -0.88, "r²SCAN+rVV10": -1.0, "optB88-vdW": -0.89, "RPBE": -0.96, "range": "0.12 eV, 13% of their mean size (0.12 eV without RPBE)", "signs": "agree"}, "rates": {"about": "By transition-state theory, at kT/h over the highest in free energy of the top and the two sides, with no tunnelling, diffusion or count of equivalent paths. Where two fragments meet, a constant is per site, and is to be multiplied by both coverages. The adsorbate's atoms vibrate harmonically on a rigid slab, with imaginary modes and those under 50 cm⁻¹ raised to that, which understates the entropy of what is loosely bound.", "°C": [200, 300, 400], "forward": {"rev-vdW-DF2_zero_point_change_to_the_top_eV": -0.11, "rev-vdW-DF2_prefactor_over_the_top_at_300_°C_per_s": "2.4e+13", "log10_rate_constant_per_s": {"rev-vdW-DF2": [4.6, 6.2, 7.3], "r²SCAN+rVV10": [4.0, 5.7, 6.9], "optB88-vdW": [5.0, 6.6, 7.7], "RPBE": [5.1, 6.6, 7.7], "range": [1.1, 0.9, 0.8], "range_without_RPBE": [1.0, 0.9, 0.8]}}, "backward": {"rev-vdW-DF2_zero_point_change_to_the_top_eV": -0.03, "rev-vdW-DF2_prefactor_over_the_top_at_300_°C_per_s": "1.2e+13", "log10_rate_constant_per_s": {"rev-vdW-DF2": [-5.9, -2.6, -0.2], "r²SCAN+rVV10": [-7.8, -4.2, -1.6], "optB88-vdW": [-5.5, -2.2, 0.1], "RPBE": [-6.2, -2.8, -0.4], "range": [2.3, 2.0, 1.7], "range_without_RPBE": [2.3, 2.0, 1.7]}}}, "in_rev-vdW-DF2": {"apart": {"CH3N(CH3)CH2CHN(CH3)CH3*": "N to 1 Si; C to 1 Si; N to 1 Co", "N(CH3)2*": "N to 2 Si", "CH3N(CH3)CH2CH*": "C to 2 Si; N to 1 Co"}, "along_the_path": {"before": {"eV_against_the_top_on_the_structures_mesh": -0.92, "parting_N5–C10_Å": 1.49, "bonded": "N to 1 Si; C to 1 Si; N to 1 Co"}, "top": {"eV_against_the_top_on_the_structures_mesh": 0.0, "parting_N5–C10_Å": 2.13, "bonded": "N to 1 Si; C to 1 Si; N to 1 Co"}, "after": {"eV_against_the_top_on_the_structures_mesh": -1.02, "parting_N5–C10_Å": 3.53, "bonded": "N to 1 Co and 1 Si; C to 1 Co and 1 Si; N to 1 Co"}}, "at_the_top": {"bonds_to_the_slab_Å": {"N5–Si(s)": [1.89], "C10–Si(s)": [1.85], "N15–Co(s)": [2.2]}, "own_bonds_Å": {"C1–N5": 1.46, "N5–C6": 1.46, "C10–C12": 1.51, "C12–N15": 1.49, "N15–C16": 1.48, "N15–C20": 1.48}, "bader_charge_e": -1.07, "bader_charges_e": {"C1": 0.3, "N5": -1.2, "C6": 0.31, "C10": -0.69, "C12": 0.3, "N15": -0.93, "C16": 0.3, "C20": 0.3}, "work_function_eV": {"clean": 5.09, "with_it": 3.71}, "d_band_centre_of_the_bonded_atoms_when_clean_eV": -1.17, "largest_move_of_a_slab_atom_Å": 0.32, "wavenumbers_cm-1": "377i 82 96 113 118 154 177 209 222 227 241 262 266 275 304 343 384 416 451 484 508 586 817 881 923 972 988 1000 1021 1041 1060 1083 1106 1112 1137 1153 1198 1213 1225 1247 1322 1374 1386 1398 1406 1410 1420 1421 1424 1426 1440 1441 1443 1444 2874 2879 2890 2890 2897 2940 2950 2959 2962 2975 2985 2993 3015 3022 3029", "structure_Å": "C1 0.00 0.00 2.41; H2 0.84 -0.27 1.74; H3 -0.62 -0.90 2.56; H4 0.41 0.31 3.38; N5 -0.77 1.10 1.83; C6 -1.76 1.62 2.78; H7 -2.54 0.86 3.01; H8 -1.26 1.89 3.73; H9 -2.26 2.51 2.37; C10 0.63 2.65 1.42; H11 -0.28 3.26 1.33; C12 1.47 2.93 2.64; H13 2.33 2.24 2.68; H14 0.92 2.85 3.60; N15 1.99 4.32 2.45; C16 1.06 5.29 3.05; H17 0.04 5.13 2.68; H18 1.07 5.19 4.15; H19 1.37 6.31 2.77; C20 3.32 4.49 3.07; H21 3.68 5.51 2.85; H22 3.26 4.35 4.16; H23 4.03 3.77 2.64; Si(s) -1.38 0.94 0.05; Si(s) 1.42 1.93 -0.08; Co(s) 1.96 4.30 0.25"}}, "run_times": ["a search for a fragment's poses with the learned potential PET-MAD (113 atoms): 1,325 s on 16 vCPUs (Intel Xeon).", "a search for a step's saddles with the learned potential PET-MAD (113 atoms): 1,907 s on 16 vCPUs (Intel Xeon).", "rev-vdW-DF2 search for a saddle and its ends in our DFT code, with the learned potential PET-MAD choosing the steps (113 atoms): 860 s on 16 vCPUs (AMD EPYC).", "rev-vdW-DF2 relaxation of a slab in our DFT code (90 atoms): 25 s on 16 vCPUs (AMD EPYC).", "rev-vdW-DF2 single point on a slab in our DFT code, with a search for lower electronic states, 3 runs (90 to 113 atoms): 59 to 470 s each on 16 vCPUs (AMD EPYC, Intel Xeon).", "r²SCAN+rVV10 single point on a slab in our DFT code, with a search for lower electronic states, 2 runs (90 to 113 atoms): 132 to 146 s each on 16 vCPUs (AMD EPYC).", "optB88-vdW single point on a slab in our DFT code, with a search for lower electronic states, 2 runs (90 to 113 atoms): 50 to 154 s each on 16 vCPUs (AMD EPYC, Intel Xeon).", "RPBE single point on a slab in our DFT code, with a search for lower electronic states, 2 runs (90 to 113 atoms): 38 to 49 s each on 16 vCPUs (AMD EPYC).", "searches for saddles and their ends with a learned potential, and not DFT (113 atoms): 24 s on one shared H100.", "rev-vdW-DF2 force constants of an adsorbate by finite differences in our DFT code, 4 runs (113 atoms): 504 to 1,743 s each on 16 vCPUs (AMD EPYC, Intel Xeon)."]}